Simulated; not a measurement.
{"formula": "Rb4Ag2SbAs", "space_group": "Amm2", "property": "refractive index and optical absorption", "method": {"name": "r²SCAN+rVV10 by independent particles, moved to HSE06's gap, without excitons, local fields, phonons or spin–orbit coupling", "program": "dft", "known_error": "In our tests on 54 crystals with direct gaps over 1.2 eV, it missed the refractive index measured below the gap by 3% on average, while Abbe numbers were about a quarter too high, and absorption near the edge was often only half the measured."}, "notes": ["If p, d or f levels of Sb form a band edge, spin–orbit coupling mixes them, which can brighten a weak or forbidden transition, though not one that parity forbids, and can shrink the spread between polarisations.", "The onsets share the error of HSE06's gap. In our tests on 80 compounds of Cu or Ag, HSE06 missed the measured gap by 0.35 eV on average, and was usually too narrow.", "The remaining notes are on the crystal's structure and ground state.", "The gap in r²SCAN+rVV10 is typically 20 to 30% too narrow, by our tests."], "caution": "Some of these results are doubtful; see the notes after them.", "structure": {"cell": {"a": 6.325, "b": 10.658, "c": 8.195}, "sites": [["Rb", "4d", 0, 0.165, 0], ["Rb", "4e", 0.5, 0.1752, 0.2927], ["Ag", "4c", 0.264, 0, 0.6634], ["Sb", "2a", 0, 0, 0.4063], ["As", "2b", 0.5, 0, 0.9136]], "relaxed_in": "r²SCAN+rVV10", "starting_structure": "a calculated one from the Open Quantum Materials Database"}, "values": {"refractive_index_at_long_wavelengths": 2.55, "electronic_permittivity": 6.51, "refractive_index_at_589_nm": 3.15, "refractive_index_at_589_nm_by_polarisation": {"along a": 3.32, "along b": 2.7, "along c": 3.38}, "birefringence_at_long_wavelengths": 0.389, "birefringence_at_589_nm": 0.682, "abbe_number": null, "onset_of_direct_absorption_at_1_per_μm_eV": 2.3, "onset_above_band_gap_eV": 0.48, "onset_of_direct_absorption_at_10_per_μm_eV": 2.48, "direct_absorption_at_589_nm_per_μm": 0.48, "efficiency_of_an_ideal_solar_cell_0.5_μm_thick_by_direct_absorption_percent": 16.9}, "ground_state": {"method": "r²SCAN+rVV10", "program": "dft", "energy_above_hull_meV_per_atom": 2, "magnetic_order": "none"}, "notes_on_the_results": {"notes": ["Every transition is moved up by 0.35 eV, which makes the least direct gap 1.82 eV, as in HSE06. That is also its band gap.", "The transition across r²SCAN+rVV10's least direct gap, at Γ, is weak: its Kane energy 2|p|²/m is 0.32 eV, as a mean over polarisations (0.00 along a, 0.95 along b and 0.00 along c). The first transition at that point whose mean Kane energy is 1 eV or more lies 0.50 eV higher.", "Direct absorption that is under 1 per μm, but can still matter in a thick piece, begins at the least direct gap of 1.82 eV.", "Some polarisation reaches 1 per μm at 1.90 eV, and at 2.34 eV all of them do, a spread of 0.45 eV. By axis, it is first reached at 2.30 eV along a, 1.90 eV along b and 2.34 eV along c.", "Up to 9 eV, the mean ε₂, smoothed by 0.1 eV, has peaks of 12 at 3.3 eV and 7.2 at 4.7 eV.", "Light of 589 nm lies above the direct gap, so the index there is the real part of a complex one, which we haven't tested and which can change fast with the wavelength. The mean index rises by 1.1547 from 656 to 486 nm, for an Abbe number of 1.9, which doesn't count, since the crystal absorbs at or near those wavelengths.", "Sunlight (AM1.5G) offers 19.1 mA/cm² above the band gap of 1.82 eV, of which a film 500 nm thick on a mirror, with no reflection at its front, absorbs 12.2. With only the radiative loss of a perfect absorber with that gap, a film's efficiency would be 16.9%."]}, "run_times": {"this_property": ["HSE06 single point (8 atoms, 64 k-points): 18 s on 16 vCPUs (Intel Xeon).", "r²SCAN+rVV10 single point with independent-particle optics (8 atoms, 72 k-points, 36-point k-mesh for the optics, 100 bands, k·p interpolation between the k-points): 50 s on 4 vCPUs (AMD EPYC).", "r²SCAN+rVV10 single point with independent-particle optics (8 atoms, 72 k-points, 1 k-point for the optics, 14 empty bands): 31 s on 4 vCPUs (AMD EPYC).", "Together these used 10 vCPU-minutes."]}}